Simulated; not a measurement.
{"formula": "YMgGe", "space_group": "Pnma", "property": "plasma frequency and Fermi velocity", "method": {"name": "r²SCAN", "program": "The DFT code and BoltzTraP2 26.3.1", "known_error": "In our tests on 28 metals, its plasma frequencies missed the measured ones by 13% in the median and were mostly too high, most of all in the magnets Fe and FeSn, at 1.7 and 2.6 times the measured."}, "notes": ["BoltzTraP2 interpolated the bands from 156 irreducible k-points. The sums over the Fermi surface are at 300 K, without spin–orbit coupling. The plasma frequency is Drude's, unscreened. All electrons are taken to have one mean free path λ, which isn't calculated. Correlations that make electrons heavier are left out.", "These are the figures of the magnetic order that is given, and can change much with that order."], "caution": "The crystal's structure or ground state is in some doubt; see the notes after the results.", "values": {"plasma_frequency_eV": 2.72, "rms_fermi_velocity_1e5_m_per_s": 3.71, "resistivity_times_mean_free_path_1e-16_ohm_m2": 26.6, "lowest_plasma_frequency_eV": 2.29, "highest_plasma_frequency_eV": 3.05, "resistivity_times_mean_free_path_along_best_axis_1e-16_ohm_m2": 23.5, "resistivity_times_mean_free_path_along_worst_axis_1e-16_ohm_m2": 33.8, "spin_polarisation_of_current_percent": 13}, "structure": {"cell": {"a": 7.224, "b": 4.231, "c": 8.651}, "sites": [["Y", "4c", 0.0295, 0.25, 0.1724], ["Mg", "4c", 0.1429, 0.25, 0.5594], ["Ge", "4c", 0.2639, 0.25, 0.8737]], "relaxed_in": "r²SCAN", "starting_structure": "a calculated one from the Alexandria database"}, "ground_state": {"method": "r²SCAN", "program": "dft", "energy_above_hull_meV_per_atom": 50, "magnetic_order": "ferromagnetic"}, "notes_on_the_results": {"notes": ["The plasma frequency is 3.05 eV along c, 2.77 along b and 2.29 along a, with a root mean square of 2.72.", "The resistivity times λ is 23.5 × 10⁻¹⁶ Ω m² along c, 24.6 along b and 33.8 along a, with a harmonic mean of 26.6.", "The mean plasma frequency is 2.04 eV for the majority spin and 1.80 eV for the minority spin, which add in squares. In these sums the two spins have 0.23 and 0.22 states per eV and atom, with root-mean-square velocities of 3.91 and 3.50 × 10⁵ m/s. With one relaxation time, the current's spin polarisation is 13%, in favour of the majority spin.", "The remaining notes are on the crystal's structure and ground state.", "The crystal lies 50 meV per atom above another structure of this formula, one built by analogy with a form of TbMgSn, in space group I4/mmm.", "DFT often gives a metal weak moments that the real one lacks, so this one's may not be real."]}, "run_times": {"this_property": ["r²SCAN single point with band energies, 3 runs (12 atoms, 360 k-points, spin-polarised): from 30 s (bands at 60 k-points) to 63 s (bands at 320 k-points) on 16 vCPUs (AMD EPYC), summing to 2.2 min.", "BoltzTraP2, band interpolation and Boltzmann transport, 2 runs (12 atoms, 10 bands): 4 s (60 irreducible k-points) and 5 s (156 irreducible k-points) on 4 vCPUs (AMD EPYC).", "Together these used 36 vCPU-minutes."]}}